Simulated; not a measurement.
{"formula": "V4CP2", "space_group": "P-62m", "property": "surface energy and work function", "of": {"face": "(1 0 -1 0)", "terminations": ["V2CP2, with V at 1.53 Å beneath it as cut", "V, with V at 0.18 Å and V at 0.48 Å beneath it as cut"]}, "method": {"name": "r²SCAN on a slab", "program": "dft", "known_error": "In our r²SCAN tests on four faces of Fe and Ni, work functions were 0.25 to 1.0 eV too low, and Fe's mean surface energy matched measurement; other magnets' are untested."}, "notes": ["The slab was started in the crystal's magnetic order, and no other was tried at the face.", "The surface stress is rough: in our test on one face of a metal, it went from 0.8 to 1.9 N/m with the mesh and the thickness.", "The cut breaks 26.8 V–V (2.86 to 3.06 Å), 23.4 V–P (2.36 to 2.76 Å) and 3.3 V–C (2.01 Å) bonds per nm², for the two new faces together.", "The slab's two sides differ, so its energy and stress are their means, and any pair of numbers is in the order of the terminations.", "The slab is bare and stoichiometric. A learned potential (PET-OMat) chose its cut and starting positions, from which r²SCAN relaxed it, with its middle held. A reconstruction may have been missed, and no other thickness was tried."], "caution": "The crystal's structure or ground state is in some doubt; see the notes after the results.", "structure": {"cell": {"a": 9.488, "c": 3.15}, "sites": [["V", "3f", 0.186, 0, 0], ["V", "3f", 0.4665, 0, 0], ["V", "6k", 0.2077, 0.7559, 0.5], ["C", "3g", 0.3304, 0, 0.5], ["P", "1b", 0, 0, 0.5], ["P", "2c", "1/3", "2/3", 0], ["P", "3f", 0.7175, 0, 0]], "relaxed_in": "r²SCAN", "starting_structure": "a calculated one from the Materials Project", "slab": {"atoms": 42, "thickness_A": 16.4, "surface_cell": {"a": 3.15, "b": 9.49, "gamma": 90.0}}}, "values": {"mean_surface_energy_J_per_m2": 2.23, "work_function_eV": [4.88, 3.99], "mean_tensile_surface_stress_averaged_over_directions_N_per_m": 2.3, "outer_atoms_move_out_from_slab_middle_A": [{"P": {"least": -0.01, "greatest": 0.32}, "V": {"least": -0.32, "greatest": -0.07}, "C": 0.01}, {"V": 0.0}]}, "ground_state": {"method": "r²SCAN", "program": "dft", "energy_above_hull_meV_per_atom": 0, "magnetic_order": "ferromagnetic", "kind_of_order_is_decided_in_this_method": false}, "notes_on_the_results": {"notes": ["The remaining notes are on the crystal's structure and ground state.", "The magnetic order is undecided, since the lowest states are too close to rank with confidence. DFT often gives a metal weak moments that the real one lacks, so this one's may not be real."]}, "run_times": {"this_property": ["The learned potential PET-OMat, first guess at the structure, which DFT may not use (21 atoms): 9 s on 4 vCPUs (AMD EPYC).", "The learned potential PET-OMat, screening and relaxations of candidate slabs, 5 runs: from 45 s (at most 96 atoms, 1 face) to 2.1 min (at most 96 atoms, 6 faces) on 16 vCPUs, summing to 6.6 min.", "r²SCAN relaxation in a fixed cell, 3 runs (spin-polarised, cell with vacuum): from 2.5 min (84 atoms, 16 k-points, 7 steps) to 5.9 min (63 atoms, 36 k-points, 6 steps) on 16 vCPUs (AMD EPYC), summing to 12 min.", "r²SCAN single point, 9 runs (spin-polarised): from 54 s (21 atoms, 756 k-points) to 4.8 min (63 atoms, 72 k-points, cell with vacuum) on 16 vCPUs (AMD EPYC), summing to 29 min.", "Together these used 13 vCPU-hours.", "These runs were for 3 cuts of its faces together."]}}